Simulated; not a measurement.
{"material": "amorphous Ti₆₃Hf₃₇ oxide", "family": "amorphous high-κ oxides", "design": {"base": "Hf", "second": "Ti", "second_percent": 63, "third": null, "third_percent": 0, "fourth": null, "fourth_percent": 0, "nitrogen": 0}, "nominal_atomic_percent": {"Hf": 12.33, "O": 66.67, "Ti": 21.0}, "method": "One cell of this glass, which learned potentials quenched from the melt and DFT then relaxed. One cell's values scatter about the glass's. Springs kept the hot anions from pairing. So fast a quench leaves more disorder than a real glass has, and the composition may really crystallise or unmix. VASP then calculated the cells in r²SCAN+rVV10 at one k-point, without spin. A cell counts as relaxed if no force is over 0.15 eV/Å. A learned potential proposes how the ions follow a strain or a field, and directions in which it slides are pinned. That can leave one cell's modulus a fifth too high. The moduli are Voigt's averages, an upper bound. Neighbours are counted within 1.32 times the cation's usual distance to its three nearest anions, and their means are over the cations. The mean bond length averages each kind of bond's median. The formation energy is from the elements' crystals and molecules, whose runs had their own cutoff and k-meshes, with no correction. The electrons' responses are plain r²SCAN's. The spectrum is of independent electrons on a finer mesh, with the empty bands raised by HSE06's shift. Tauc's line is fitted where α is 30,000 to 200,000 per cm, and no gap is given where it ends well below the cells' lowest transitions. The index is at 633 nm, from ε∞ in a finite field, with that spectrum's dispersion.", "check_against_measurements": {"summary": "Against measurements on dense films and bulk glasses of oxides and oxynitrides, this method's mean error, and its root-mean-square error in a change, were: density 1% low and 5% (45 cases); Young's modulus 18% low and 21% (29 cases); index 1% high and 3% (34 cases); dielectric constant κ 3% low and 37% (76 cases); Tauc gap 13% low and 23% (31 cases, and 1 with no value). Over amorphous materials of all sorts, they were 1% high and 2% for 50 bond lengths, and 1% high and 13% for 53 coordination numbers. No formation energy or thermal conductivity was compared.", "properties": {"density": {"bar": "met", "least_change_taken_as_resolved": "12%"}, "Young's modulus": {"bar": "missed, with an error in a change of 21% (23% among films), against a bar of 11% and 64% for predicting no change", "least_change_taken_as_resolved": "26%"}, "refractive index": {"bar": "missed, with an error in a change of 4.1% among films, against a bar of 3.5% and 19% for predicting no change", "least_change_taken_as_resolved": "7%"}, "dielectric constant κ": {"bar": "missed, with an error in a change of 37% (45% among films), against a bar of 15% and 90% for predicting no change", "least_change_taken_as_resolved": "57%"}, "Tauc gap": {"bar": "missed, with an error in a change of 23%, against a bar of 9% and 39% for predicting no change", "least_change_taken_as_resolved": "26%"}, "mean bond length": {"bar": "missed, with an error in a change of 2.7% among films, against a bar of 2% and 22% for predicting no change", "least_change_taken_as_resolved": "4%"}, "mean coordination number": {"bar": "missed, with an error in a change of 13% (15% among films), against a bar of 10% and 69% for predicting no change", "least_change_taken_as_resolved": "17%"}}}, "atoms_in_the_cell": {"Hf": 13, "O": 68, "Ti": 21}, "density_g_per_cm3": 6.208, "youngs_modulus_gpa": 127.004, "mean_coordination": 5.912, "mean_bond_length_angstrom": 1.999, "formation_energy_ev_per_atom": -3.454, "bulk_modulus_gpa": 107.44, "shear_modulus_gpa": 48.736, "failures": [], "structure_from_the_learned_potential": {"cubic_cell_side_angstrom": 10.592, "positions_angstrom": {"Hf": [[7.339, 9.606, 10.545], [9.28, 5.455, 3.471], [7.801, 3.743, 0.308], [10.027, 6.688, 0.471], [9.615, 1.119, 9.505], [8.607, 9.92, 6.828], [1.39, 3.448, 10.466], [2.905, 6.444, 0.418], [3.412, 0.504, 7.916], [4.55, 4.129, 9.136], [1.079, 3.716, 7.269], [0.109, 9.38, 3.333], [4.251, 9.371, 2.626]], "O": [[1.97, 9.945, 6.873], [9.888, 2.747, 0.562], [6.092, 2.607, 4.626], [8.843, 9.126, 2.632], [0.144, 0.542, 2.286], [5.945, 3.298, 7.649], [10.094, 10.152, 5.185], [0.608, 5.181, 4.188], [2.036, 9.517, 2.427], [8.51, 0.518, 0.641], [7.266, 5.17, 9.515], [3.29, 3.099, 3.63], [9.712, 4.454, 7.363], [6.261, 9.102, 1.619], [8.426, 7.852, 10.53], [5.381, 4.97, 2.355], [5.825, 3.197, 10.508], [5.876, 0.307, 9.983], [2.013, 1.924, 1.005], [3.363, 4.1, 0.472], [0.374, 10.304, 10.276], [2.599, 10.37, 9.582], [0.093, 2.545, 5.718], [9.473, 6.662, 5.522], [6.76, 0.198, 6.551], [5.957, 10.446, 3.693], [10.123, 0.549, 7.528], [3.103, 7.864, 9.379], [3.271, 7.383, 6.924], [3.842, 9.437, 4.797], [7.534, 2.571, 1.909], [1.927, 0.919, 4.615], [6.268, 7.989, 9.176], [8.264, 10.267, 8.812], [8.375, 1.329, 3.86], [10.59, 7.148, 2.551], [5.069, 5.41, 4.938], [3.847, 0.085, 1.146], [2.833, 5.546, 2.467], [2.837, 3.972, 6.028], [8.252, 4.422, 4.806], [7.547, 8.914, 5.16], [4.565, 6.04, 9.953], [1.139, 7.82, 0.184], [2.432, 4.205, 8.801], [3.94, 2.041, 9.207], [0.999, 5.32, 0.442], [0.476, 8.152, 7.921], [5.433, 7.903, 3.716], [7.711, 6.839, 3.718], [5.062, 2.065, 2.047], [0.455, 2.59, 8.92], [4.69, 5.58, 7.635], [4.609, 9.545, 7.45], [9.819, 3.301, 3.154], [3.85, 7.62, 1.754], [9.665, 6.258, 9.1], [7.46, 5.762, 7.189], [8.459, 7.973, 7.373], [1.233, 5.762, 6.899], [1.136, 8.145, 4.643], [2.09, 1.844, 7.012], [5.863, 7.697, 6.453], [8.285, 2.785, 9.176], [4.415, 1.361, 6.173], [8.82, 5.28, 1.419], [3.09, 6.784, 4.598], [8.069, 2.469, 6.525]], "Ti": [[2.555, 8.55, 5.751], [9.373, 1.774, 2.094], [6.214, 2.03, 6.373], [4.622, 7.386, 8.382], [10.285, 6.535, 7.262], [1.848, 0.162, 0.953], [1.527, 6.455, 3.537], [7.969, 3.977, 7.726], [7.751, 6.87, 8.905], [3.689, 5.621, 6.074], [0.743, 0.72, 6.055], [7.232, 8.664, 3.229], [1.416, 8.876, 9.272], [4.849, 1.454, 0.145], [4.589, 6.305, 3.375], [4.112, 3.713, 2.147], [3.05, 2.23, 5.184], [5.569, 9.358, 5.817], [9.067, 2.807, 4.835], [6.511, 1.598, 3.235], [7.631, 6.965, 5.716]]}}, "structure_relaxed_by_dft": {"cubic_cell_side_angstrom": 10.569, "positions_angstrom": {"Hf": [[7.323, 9.588, 10.523], [9.273, 5.434, 3.458], [7.773, 3.754, 0.317], [10.009, 6.688, 0.48], [9.592, 1.126, 9.476], [8.586, 9.887, 6.811], [1.38, 3.447, 10.45], [2.892, 6.438, 0.406], [3.412, 0.511, 7.901], [4.538, 4.132, 9.119], [1.075, 3.706, 7.254], [0.109, 9.354, 3.33], [4.228, 9.345, 2.629]], "O": [[1.964, 9.923, 6.87], [9.879, 2.753, 0.572], [6.084, 2.611, 4.619], [8.825, 9.103, 2.613], [0.145, 0.538, 2.285], [5.923, 3.287, 7.642], [10.074, 10.121, 5.177], [0.628, 5.161, 4.179], [2.032, 9.487, 2.422], [8.483, 0.531, 0.651], [7.24, 5.15, 9.469], [3.313, 3.095, 3.624], [9.688, 4.442, 7.347], [6.234, 9.083, 1.617], [8.411, 7.846, 10.505], [5.393, 4.955, 2.333], [5.799, 3.201, 10.502], [5.85, 0.299, 9.954], [2.03, 1.924, 0.992], [3.351, 4.116, 0.455], [0.369, 10.297, 10.246], [2.606, 10.34, 9.567], [0.087, 2.534, 5.707], [9.456, 6.659, 5.496], [6.743, 0.192, 6.538], [5.941, 10.419, 3.696], [10.096, 0.549, 7.513], [3.082, 7.84, 9.349], [3.265, 7.354, 6.909], [3.815, 9.421, 4.786], [7.514, 2.581, 1.915], [1.921, 0.91, 4.6], [6.264, 7.986, 9.15], [8.243, 10.245, 8.792], [8.362, 1.313, 3.846], [10.566, 7.124, 2.554], [5.062, 5.389, 4.937], [3.835, 0.077, 1.15], [2.849, 5.506, 2.467], [2.82, 3.956, 6.005], [8.239, 4.43, 4.818], [7.538, 8.892, 5.142], [4.562, 6.044, 9.932], [1.139, 7.827, 0.196], [2.426, 4.201, 8.777], [3.928, 2.044, 9.187], [0.999, 5.321, 0.453], [0.474, 8.131, 7.891], [5.42, 7.897, 3.727], [7.684, 6.809, 3.696], [5.045, 2.047, 2.048], [0.443, 2.591, 8.898], [4.688, 5.572, 7.616], [4.587, 9.507, 7.426], [9.778, 3.31, 3.151], [3.831, 7.589, 1.765], [9.644, 6.245, 9.092], [7.452, 5.752, 7.168], [8.45, 7.946, 7.365], [1.237, 5.754, 6.878], [1.137, 8.119, 4.632], [2.082, 1.836, 7.006], [5.86, 7.675, 6.43], [8.263, 2.777, 9.174], [4.402, 1.346, 6.159], [8.797, 5.283, 1.409], [3.098, 6.771, 4.579], [8.047, 2.46, 6.522]], "Ti": [[2.545, 8.528, 5.747], [9.345, 1.754, 2.078], [6.199, 2.023, 6.366], [4.617, 7.381, 8.359], [10.259, 6.512, 7.24], [1.851, 0.157, 0.945], [1.544, 6.431, 3.515], [7.944, 3.972, 7.722], [7.744, 6.863, 8.883], [3.67, 5.604, 6.067], [0.737, 0.712, 6.06], [7.212, 8.642, 3.214], [1.41, 8.862, 9.247], [4.83, 1.45, 0.149], [4.6, 6.285, 3.374], [4.107, 3.718, 2.124], [3.042, 2.22, 5.16], [5.561, 9.336, 5.785], [9.037, 2.798, 4.821], [6.488, 1.599, 3.224], [7.613, 6.933, 5.684]]}}, "run_times": ["melt and quench on the learned potential PET-MAD-S 1.6 (with VASP's single points, to correct its pressure), 6 runs (99 to 102 atoms): 4,185 to 6,986 s each on 4 vCPUs (AMD EPYC, Intel Xeon).", "r²SCAN+rVV10 relaxation in VASP, 6 runs (99 to 102 atoms): 314 to 2,477 s each on 16 vCPUs (AMD EPYC, Intel Xeon).", "r²SCAN response to a field in VASP, 4 runs (99 to 102 atoms): 1,323 to 2,208 s each on 16 vCPUs (AMD EPYC).", "r²SCAN+rVV10 force constants in VASP, 4 runs (99 to 102 atoms): 725 to 1,186 s each on 16 vCPUs (AMD EPYC, Intel Xeon).", "r²SCAN+rVV10 elastic constants in VASP, 5 runs (99 to 102 atoms): 1,521 to 6,942 s each on 16 vCPUs (AMD EPYC).", "HSE06 levels in VASP, 4 runs (99 to 102 atoms): 213 to 322 s each on 16 vCPUs (AMD EPYC).", "r²SCAN optical spectrum in VASP, 4 runs (99 to 102 atoms): 622 to 1,019 s each on 16 vCPUs (AMD EPYC).", "r²SCAN+rVV10 elastic constants in VASP, with no result: 3,356 s on 16 vCPUs (Intel Xeon)."]}